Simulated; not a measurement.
{"film": "amorphous InGaZnO₄ of low density (5.24 g/cm³)", "defect": "one H in an oxygen vacancy", "method": "Plane-wave PAW DFT in VASP 6.6.1, with the potentials In_d, Ga_d_GW, Zn, O and H, at 450 eV, in a periodic amorphous cell of about 72 metal atoms, made self-consistent at the one k-point (¼, ¼, ¼). Each run begins with a rough one in PBEsol, which in a charged cell gives a BRMIX warning, as it starts from neutral atoms. Every run is a single point at a structure that r²SCAN relaxed in our DFT code, in a cell that a learned potential had quenched. A defect's structure is a minimum from a search about one site. It needn't be the lowest there, nor its charge the stable one. The cell has one defect for about 100 O, and a uniform background cancels any charge. Its O are matched to the perfect film's by the least movement, which also names any vacant site, and a distance from the defect is from the nearest of that site and its H. r²SCAN and LAK are meta-GGAs, and HSE06 is a screened hybrid. A shift is a core electron's binding energy, as XPS sees it, less its element's mean in the perfect cell. An initial-state shift has no hole, and is that of the depth of r²SCAN's 1s level, for the metals too. A shift with the hole comes from the cost in total energy of taking an electron from one atom's O 1s, In 3d, Ga 2p or Zn 2p shell and out of the cell, while the valence electrons relax, without spin, and the atoms and the other core electrons are held. That cost less the 1s level's depth is set against its mean over eight O, or two atoms of that metal, drawn at random from the perfect cell, and the difference is added to the initial-state shift. A defect's cell is aligned with the perfect one on the levels of the half of the atoms that lie furthest from the defect. The atoms described are any hydroxyl's O, the nearest metal to any H on metal and, where electrons are trapped, the nearby metal or pair of metals whose spheres gain most s electrons in r²SCAN. Beside an H, those must also match the metals that hold the electrons in our DFT code. If that leaves no O or no metal, the most changed one is added, which is that within 4 Å whose 1s level the defect moves most, up or down. In, Ga and Zn count as bonded to O within 2.65, 2.35 and 2.5 Å, and to H within 2.45, 2.2 and 2.25, and H to O within 1.3.", "film's_making": "The film is modelled by 8 cubic, periodic and stoichiometric cells of 168 atoms, with no surface and no hydrogen of their own. A learned potential cooled each from a melt, at 10 K/ps from 1,900 to 700 K, in a swollen box that it then released, which left it less dense, with wider voids. r²SCAN relaxed the cells to zero pressure, though a cube keeps a shear stress of about 1 GPa, and aged them: it put a vacancy (neutral, and +2) or a proton at each O, or a hydride beside each metal atom, relaxed, undid that and relaxed again, and kept any form that was over 0.04 eV lower with no O–O or metal–metal bond. A wider search can still find lower ones. A sputtered or ALD film isn't made so, and its structure may differ.", "known_errors": "An initial-state shift can have the wrong sign beside a defect: in our first 450 or so defects, r²SCAN's hole added 0.4 to 1.0 eV at a hydroxyl, and took 0.3 to 1.0 eV from a metal with trapped electrons, 0.2 ± 0.1 from a hydride's metal and 0.1 ± 0.2 from an O beside a vacancy. Beside a charged defect that was alone, with no free carriers, the shifts would be roughly 0.2 eV higher for each positive charge and lower for each negative one, which can be 100% of them, and that isn't added. The few drawn atoms leave the zero of the shifts with a hole unsure by about 0.04 eV, or 8% of a shift of 0.5 eV. In five defects' cells, a cutoff of 600 eV or four k-points moved r²SCAN's shifts by at most 0.01 eV, or 2% of their mean size. Between gases, such shifts were within about 5% of those of PySCF with all electrons, though each metal had only two or three gases. No larger cell was tried, and no second code has repeated a film.", "lab_check": "Against hydroxyls' measured O 1s shifts in eight crystalline hydroxides and oxyhydroxides, r²SCAN's were 14% (0.16 eV) off on average, mostly too small, which passes our bar of 25%. LAK's and HSE06's were 12% off. In amorphous InGaZnO₄, ZnGa₂O₄ and ZnAl₂O₄, seven separations of O 1s from a metal's line, less the same in that metal's own oxide, were 92% (0.23 eV) off in r²SCAN, which misses that bar, though the sources themselves scatter by 0.1 to 0.3 eV. The shifts of metal–metal bonds in GaSe and InSe had the right sign and were 33% too small, but are too few for a test. No shift at a vacancy or a hydride was checked.", "series": "XPS shifts: single H atoms in oxygen vacancies in amorphous InGaZnO₄ of low density (5.24 g/cm³)", "cell": {"name": "cell 4, site 124", "atoms_with_no_defect": "In24 Ga24 Zn24 O96", "side_Å": 13.5, "film's_density_g/cm³": 5.24}, "charge": "+1", "hydrogen_is": "H on metal", "metals_about_the_vacant_site_in_the_perfect_film": "In2Zn2", "atoms_within_4_Å_of_the_defect_or_described_below,_by_their_numbers_in_this_cell,_xyz_in_Å": "the vacant site: 0.36 -0.20 -0.16; H 167: 0.00 0.00 0.00; In 0: -1.67 -0.06 0.67; Zn 51: 0.79 1.90 0.69; O 77: -0.93 1.96 1.52; O 131: -1.85 -2.26 0.60; O 97: 2.09 2.19 -0.64; O 132: 0.36 -1.63 2.56; O 157: -3.03 0.28 -0.89; O 83: 2.94 -2.14 -0.42; Zn 52: 0.72 -1.51 -3.10; In 1: 2.26 -2.22 1.66; O 162: -1.24 -1.39 -2.90; Ga 40: -0.57 -3.01 1.64; Ga 24: -2.40 -0.01 -2.59; O 136: 1.87 -0.03 -3.36; In 2: 3.08 1.14 -2.03; O 166: 0.93 -3.62 0.80; O 134: 2.26 1.76 2.19; O 106: -2.85 0.14 2.37; O 88: 0.63 -3.31 -2.48", "about_this_form": ["The film doesn't go back once this defect is undone, so its changes include a lasting rearrangement."], "atoms": [{"line": "O 1s of atom 97", "is": "the most changed O within 4 Å", "neighbours_(and_how_many_O_each_metal_has)": "Zn at 1.88 Å (4 O), Zn at 1.93 Å (4 O), In at 2.01 Å (5 O)", "from_the_defect_Å": 2.99, "in_the_perfect_film": "Zn at 1.95 Å (4 O), Zn at 2.03 Å (5 O), In at 2.11 Å (5 O), In at 2.21 Å (5 O)", "moved_from_there_Å": 0.56, "initial-state_shift_in_r²SCAN_eV": -0.55, "of_which_the_change_from_the_perfect_film_eV": -0.88, "shift_with_the_hole_eV": {"r²SCAN": -0.62, "LAK": -0.65, "HSE06": -0.66}}, {"line": "In 3d of atom 0", "is": "the nearest metal to an H on metal", "neighbours": "O at 2.08, 2.09, 2.21 and 2.31 Å; H at 1.80 Å; nearest metal Zn at 3.15 Å", "from_the_defect_Å": 1.8, "in_the_perfect_film": "O at 2.09, 2.11, 2.18, 2.22, 2.23 and 2.63 Å; nearest metal Zn at 3.11 Å", "moved_from_there_Å": 0.18, "initial-state_shift_in_r²SCAN_eV": 0.12, "of_which_the_change_from_the_perfect_film_eV": 0.01, "shift_with_the_hole_eV": {"r²SCAN": 0.03, "LAK": 0.03, "HSE06": 0.03}}], "other_atoms_within_4_Å": {"columns": "the atom (and its neighbours), its distance from the defect in Å, its initial-state shift in r²SCAN, and the change in that from the perfect film, in eV", "rows": ["Zn 51 (4 O and 1 H, was 5 O) 2.17 0.24 0.19", "O 77 (In3Zn) 2.65 -0.10 -0.10", "O 131 (In2Ga) 2.98 0.21 -0.06", "O 132 (InGa2, was In2Ga2) 3.05 0.58 0.03", "O 157 (InGaZn) 3.17 0.10 0.00", "O 83 (In2Ga, was InGaZn) 3.23 0.06 0.02", "Zn 52 (4 O) 3.24 0.22 0.57", "In 1 (5 O) 3.31 0.42 -0.11", "O 162 (GaZn3) 3.39 0.04 0.03", "Ga 40 (4 O) 3.47 0.12 -0.24", "Ga 24 (4 O) 3.53 0.01 0.04", "O 136 (InZn3) 3.54 0.27 0.31", "In 2 (5 O) 3.57 0.03 0.19", "O 166 (In2Ga) 3.60 -0.11 -0.13", "O 134 (In2GaZn) 3.60 0.51 0.00", "O 106 (In2Ga) 3.71 -0.29 0.06", "O 88 (InZn2) 3.88 -0.26 0.49"]}, "initial-state_shifts_in_r²SCAN_of_the_cell's_95_O": {"mean_change_from_the_perfect_film_of_the_12_within_4_Å_eV": -0.02, "greatest_eV": {"here": 0.87, "at_the_same_sites_in_the_perfect_film": 0.77}, "number_over_+0.8_eV": {"here": 2, "at_the_same_sites_in_the_perfect_film": 0}}, "rough_addition_to_the_shifts_beside_the_defect_if_it_were_alone,_with_no_background_or_free_carriers,_as_a_point_charge_in_the_film's_calculated_static_permittivity_eV": 0.25, "mean_seconds_for_one_hole_on_16_vCPUs,_with_the_last_two_starting_from_r²SCAN's_orbitals": {"the start in PBEsol": 316, "r²SCAN": 554, "LAK": 672, "HSE06": 3048}, "run_times": ["r²SCAN ground state, with core levels and field gradients, in VASP, 2 runs (168 atoms): 655 to 705 s each on 16 vCPUs (AMD EPYC, Intel Xeon).", "single points with a core hole in r²SCAN, then LAK, then HSE06, in VASP, 2 runs (168 atoms): 4,414 to 4,771 s each on 16 vCPUs (AMD EPYC).", "LAK ground state, with core levels and field gradients, in VASP (168 atoms): 1,108 s on 16 vCPUs (AMD EPYC).", "HSE06 ground state, with core levels and field gradients, in VASP (168 atoms): 3,127 s on 16 vCPUs (AMD EPYC)."]}